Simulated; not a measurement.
{"formula": "TlTaS3", "space_group": "Pnma", "property": "the band gap in LAK, TASK, mTASK or HLE17, semilocal stand-ins for a hybrid", "method": {"name": "a meta-GGA made for gaps, starting from the crystal as relaxed in r²SCAN", "program": "VASP 6.6.1", "settings": {"functional": "mTASK"}, "run_in": "mTASK", "in_general": "Each meta-GGA is self-consistent on the ground state's structure and magnetic order, without spin–orbit coupling. Against measured gaps, our mean signed errors for s–p semiconductors and for insulators over 4.5 eV were: TASK +0.1 and −0.5 eV, mTASK +0.4 and +0.5, LAK −0.2 and −2.4, HLE17 −0.3 and −1.7, and r²SCAN −0.6 and −2.5. All were low for oxides with empty d shells, and TASK averaged −0.7 in oxides and fluorides. VASP gives the levels, and our own scripts find the band edges. Any check in GPAW calls Libxc through a wrapper of our own for LAK and HLE17, and makes some of its PAW files afresh.", "caveats": ["With Tl, Pb or Bi, mTASK's gaps lay 1.0 eV over the measured ones on average in our six tests, partly for want of spin–orbit coupling."]}, "notes": ["With Tl, Pb or Bi, mTASK's gaps lay 1.0 eV over the measured ones on average in our six tests, partly for want of spin–orbit coupling."], "values": {"band_gap_in_mTASK_in_eV": 1.12, "excess_of_the_least_direct_gap_over_the_band_gap_in_mTASK_in_eV": 0.02}, "structure": {"cell": {"a": 9.34, "b": 3.519, "c": 14.456}, "sites": [["Tl", "4c", 0.0253, 0.25, 0.1726], ["Ta", "4c", 0.3389, 0.25, 0.9305], ["S", "4c", 0.2461, 0.25, 0.7875], ["S", "4c", 0.3082, 0.25, 0.5], ["S", "4c", 0.479, 0.25, 0.0982]], "relaxed_in": "r²SCAN", "starting_structure": "a measured one from the Crystallography Open Database"}, "notes_on_the_results": {"notes": ["Band gap in mTASK, by VASP, on the structure that r²SCAN gave: 1.12 eV, indirect, from a point near k = (0.11, 0, 0) to a point near k = (0.28, 0, 0). At their nearest, the two edges' k-points lie 0.11 Å⁻¹ apart. The least direct gap is 1.15 eV, at a point near k = (0.11, 0, 0). Here k is in the reciprocal axes of the conventional cell.", "Band gap in r²SCAN itself, by our DFT code in the ground state: 0.72 eV, indirect, from a point near k = (0.08, 0, 0) to a point near k = (0.25, 0, 0)."]}, "run_times": {"this_calculation": ["VASP, mTASK ground state and band-edge search (20 atoms, 48 k-points): 14 min on 16 vCPUs (AMD EPYC)."]}}